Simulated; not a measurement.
{"formula": "Ca4AgBi", "space_group": "C2/c", "property": "Bader charges", "method": {"name": "r²SCAN, with Bader's analysis of the density", "program": "our DFT code", "known_error": "In our tests on over 100 crystals, our DFT code's and VASP's mean charges of an element differed by 0.01 e in the median, and by about 0.3 e at most, in perchlorates, where our DFT code's match a calculation with all the electrons."}, "notes": ["A Bader charge is not an oxidation state: in a salt it's usually smaller, and in an alloy it also counts how the atoms share the space.", "Our own script averages the atoms' charges, and gives any maximum of the density on a bond between two like atoms of a non-metal or metalloid to those atoms.", "Electrons between the atoms, as in an electride, count as an atom's unless the density has a maximum there.", "The values leave out spin–orbit coupling.", "The remaining notes are on the crystal's structure and ground state.", "r²SCAN can give a metal moments that are too large, or that the real one lacks, and can choose the wrong order."], "caution": "The crystal's structure or ground state is in some doubt; see the notes after the results.", "values": {"mean_charges_e": {"Ca": 1.2, "Ag": -2.42, "Bi": -2.38}, "mean_basin_volumes_Å3": {"Ca": 21.0, "Ag": 53.7, "Bi": 65.5}}, "structure": {"cell": {"a": 9.961, "b": 14.143, "c": 6.842, "beta": 122.58}, "sites": [["Ca", "8f", 0.1214, 0.1772, 0.0973], ["Ca", "8f", 0.2054, 0.4396, 0.2832], ["Ag", "4e", 0, 0.0022, 0.25], ["Bi", "4e", 0, 0.6354, 0.25]], "relaxed_in": "r²SCAN", "starting_structure": "a calculated one from the Alexandria database"}, "ground_state": {"method": "r²SCAN", "program": "our DFT code", "energy_above_hull_meV_per_atom": 94, "magnetic_order": "ferromagnetic", "kind_of_order_is_decided_in_this_method": false}, "notes_on_the_results": {"notes": ["The remaining notes are on the crystal's structure and ground state.", "The magnetic order is undecided, since no order with opposed spins was tried."]}, "run_times": {"this_property": ["Our DFT code, r²SCAN single point with Bader charges, 2 runs (12 atoms, 240 k-points, spin-polarised): 90 s to 3.1 min each on 16 vCPUs (AMD EPYC)."]}}